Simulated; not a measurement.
{"formula": "AgNiCoF6", "space_group": "C2/c", "property": "electronic permittivity and Born charges", "method": {"name": "HSE06 perturbation theory, with the ions held, on the structure from r²SCAN+U (U = 2.4 eV on Ni and 2.3 eV on Co), in its magnetic order", "program": "dft", "known_error": "In our tests of HSE06 on 15 magnetic insulators, beside four in which it gave no value or didn't finish, the electronic permittivity was typically 6% from the measured one, and no crystal's mean error was much over 10%, except in two compounds of Eu, whose values were 20 and 51% too high."}, "notes": ["The indices and the reflectance, at normal incidence, hold well below the gap and above the vibrations, and the polarisability is by Clausius and Mossotti's relation. A single permittivity is a mean over directions, and the single index and the reflectance follow from the mean electronic permittivity. The principal indices are listed lowest first, and the birefringence is their spread.", "Tensors have x along a and y in the plane of a and b, and a Born tensor is that of the atom at its site's listed position, with a row for each direction of the field. An element's sites are numbered in the structure's order.", "The structure's stability wasn't tested in HSE06.", "The remaining notes are on the crystal's structure and ground state.", "The crystal's structure is within 0.1 Å of space group P-31c.", "In our tests on five chlorides and bromides, the gap in r²SCAN with a U was up to 1.5 eV too narrow. We have tested no fluoride, whose gap may be several eV too narrow.", "r²SCAN+U can choose the wrong magnetic order, or give one to a crystal that really has none.", "With a U, an order of the d orbitals can distort a crystal far more than it really does."], "caution": "Some of these results are doubtful; see the notes after them.", "structure": {"cell": {"a": 5.242, "b": 9.094, "c": 10.004, "beta": 90.52}, "sites": [["Ag", "4a", 0, 0, 0], ["Ni", "4e", 0, 0.3301, 0.25], ["Co", "4e", 0, 0.6653, 0.25], ["F", "8f", 0.1343, 0.4963, 0.8537], ["F", "8f", 0.1761, 0.1882, 0.8547], ["F", "8f", 0.1912, 0.1803, 0.3569]], "relaxed_in": "r²SCAN+U (U = 2.4 eV on Ni and 2.3 eV on Co)", "starting_structure": "a calculated one from the Alexandria database"}, "values": {"electronic_permittivity": 2.97, "refractive_index": 1.72, "principal_refractive_indices": [1.69, 1.731, 1.752], "birefringence": 0.063, "reflectance_below_the_gap": 0.071, "electronic_polarisability_Å3_per_formula_unit": 11.3, "electronic_permittivity_tensor": [[3.03, 0, 0.08], [0, 3.0, 0], [0.08, 0, 2.89]], "born_charges_e": [{"site": "Ag", "mean": 1.35, "tensor": [[1.28, 0.02, 0.01], [-0.05, 1.31, -0.03], [-0.03, 0.01, 1.45]]}, {"site": "Ni", "mean": 2.08, "tensor": [[2.34, 0, -0.01], [0, 2.51, 0], [0, 0, 1.41]]}, {"site": "Co", "mean": 3.36, "tensor": [[3.58, 0, 0.18], [0, 3.62, 0], [0.13, 0, 2.89]]}, {"site": "F1", "mean": -1.15, "tensor": [[-0.95, -0.28, -0.45], [-0.09, -1.52, -0.17], [-0.38, -0.28, -0.99]]}, {"site": "F2", "mean": -1.12, "tensor": [[-1.21, 0.22, 0.05], [0.31, -1.2, 0.43], [-0.03, 0.4, -0.95]]}, {"site": "F3", "mean": -1.12, "tensor": [[-1.44, 0.21, 0.3], [0.17, -0.99, 0.17], [0.36, 0.21, -0.93]]}]}, "ground_state": {"method": "r²SCAN+U", "program": "dft", "energy_above_hull_meV_per_atom": 35, "magnetic_order": "antiferromagnetic"}, "notes_on_the_results": {"notes": ["Where the gap without exact exchange is narrow or closed, as it is here, HSE06's electronic permittivity can be far off.", "The remaining notes are on the crystal's structure and ground state.", "The crystal's relaxation began in space group P-31c with 18 atoms in the primitive cell, and didn't keep that symmetry."]}, "run_times": {"this_property": ["HSE06 single point (36 atoms, 20 k-points, spin-polarised): 34 min on 16 vCPUs (Intel Xeon).", "HSE06 DFPT permittivity and Born charges with their ground state, stopped by an error (36 atoms, 20 k-points, spin-polarised): 51 min on 32 vCPUs (Intel Xeon).", "HSE06 DFPT permittivity and Born charges with their ground state (36 atoms, 20 k-points, spin-polarised): 4.3 h on 32 vCPUs (Intel Xeon).", "Together these used 173 vCPU-hours."]}}